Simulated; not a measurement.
{"title": "HF breaking the last Ge–Ge back bond of (*Ge)GeF₃, with H₂O as the proton's relay, on Si₀.₅Ge₀.₅(100)-(2×1), with one H on each dimer atom (after 2 HF)", "sort": "cleavage of the last back bond", "process": "chemical etching, by neutral molecules or atoms in a vacuum, with no ions, light or solvent", "equation": "(*Ge)GeF₃ + HF(g) + H₂O(g) → *GeH + GeF₄(g) + H₂O(g)", "notation": "A star marks an atom that is bound to the rest of the solid, a dot a dangling bond, and (g) one molecule or atom in the gas.", "surface": "Si₀.₅Ge₀.₅(100)-(2×1), with one H on each dimer atom. On the reacting Ge atom, F took the place of H. The surface had already been through (*Ge)₂(*SiH)GeF + HF(g) → (*Ge)₂GeF₂ + *SiH₂. Then came (*Ge)₂GeF₂ + HF(g) → (*Ge)GeF₃ + *GeH. Each earlier step gave the lowest such product that a search found, whatever its barrier.", "molecules": ["HF, hydrogen fluoride", "H₂O, water"], "series": [{"series": "A molecule breaks one of a surface atom's bonds (the etchant: HF; the surface: Si₀.₅Ge₀.₅(100)-(2×1), with one H on each dimer atom; the site: 1; the bond: to *Ge (a back bond); the atom's end groups: F₃; the atom's bonds to the solid: 1; the earlier steps: 2 × HF)", "what_changes": "the proton's relay", "here": "H₂O"}, {"series": "A molecule breaks one of a surface atom's bonds (the etchant: HF; the proton's relay: H₂O; the atom's end groups: F₃; the atom's bonds to the solid: 1; the earlier steps: 2 × HF; the kind of bond: one to the solid)", "what_changes": "the surface and its site", "here": "Si₀.₅Ge₀.₅(100)-(2×1), with one H on each dimer atom; site 1; (*Ge)GeF₃; bond to *Ge (a back bond)"}, {"series": "A molecule breaks one of a surface atom's bonds (the etchant: HF; the proton's relay: H₂O; the surface: Si₀.₅Ge₀.₅(100)-(2×1), with one H on each dimer atom; the site: 1; the atom's end groups at first: F; the kind of bond: one to the solid; the earlier steps' gas: HF)", "what_changes": "the number of earlier steps on that atom, and where an atom has unlike bonds the one that breaks", "here": "2, (*Ge)GeF₃, bond to *Ge (a back bond)"}], "method": {"slab": "The slab was cut from the bulk crystal, with 7 atomic layers and an H-capped back. The lowest 2 layers and their H are held. For this record DFT relaxed all but the 32 held atoms of the slab's 84 (Ge₂₈Si₂₈H₂₅F₃), in a periodic cell of 11.07 by 11.07 Å at 90° (1.22 nm²) that is 27.5 Å high.", "dft": "Plane-wave PAW DFT, with a cutoff of 570 eV (around which the plane waves fade out), a 2×2 mesh of k-points shifted from Γ by 0.5 and 0.5 of a step, Gaussian smearing of 0.01 eV and a dipole correction. Each gas is one molecule in a box, at the same cutoff. Structures were converged on r²SCAN+rVV10's own forces, to 0.03 eV/Å unless a doubt says otherwise, by our optimiser, in which a learned potential only chooses the next point. Each energy is then a single point with a search for lower electronic states, magnetic ones included. The values in HSE06-D3(BJ), rev-vdW-DF2, RPBE and ωB97M-V are such single points on r²SCAN+rVV10's structures, and not those methods' own minima or saddles. RPBE has no dispersion term, so can put a state that dispersion binds, as it does a large adsorbed molecule, far too high.", "search": "Paths were searched with the potential PET-MAD (PET-MAD-S 1.6, learned from r²SCAN without spin), with D3(BJ) added. From 1 choice of reacting atoms it relaxed 153 poses with the bonds half made, tried to climb from 3 of them to saddles, and drove the bonds from 16 other starts, and found 12 paths, repeats included. 6 of the lowest paths were then tried in DFT. The record gives one that runs downhill from the gas if there is one, and otherwise the lowest, preferring those without side reactions. Each saddle has a negative curvature in DFT, and was followed down on both sides. A lower path, or another reaction altogether, may exist. Any barrier between the gas and the path's start wasn't searched for in DFT. Beside those counts, a second search from 23 new starts, with another learned potential, offered DFT two further paths. The path that is given came from it. The lowest product was also sought by a second search, from new starts.", "zero_point_terms": "They are harmonic, from the vibrations of 14 atoms at and around the reacting bonds, with all the others held.", "warnings": "The optimiser's points go through the program's interface for dynamics, which can warn of a trajectory's energy whenever the search jumps to an unrelated structure. A real change of electronic state at a given structure shows against its single point, and is then listed as a doubt."}, "known_errors": ["Where 17 saddles from the same search were set against experiments, mostly for small molecules on silicon and metals, r²SCAN+rVV10's energy from the gas was off by 0.38 eV on average (70% of their mean size), and too low in 16. Against seven measured activation energies of eliminations from silanes, halodisilanes and germanes in the gas, r²SCAN+rVV10 with zero-point terms was off by 0.18 eV on average (8%), and missed our mark on the changes between like reactions (0.28 eV off, or about 100% of their mean size). On those molecules ωB97M-V (7%) and CCSD(T) (5%) met our marks. The highest step of one atom's removal didn't predict the measured activation energies of eight whole etches of Si and SiO₂, and missed our mark. Three of those, all by halogens or their atoms, had a stage for which no path to a stable product was found, and the other five were off by 0.8 eV on average (about 80%).", "In a random 44 steps with a whole barrier, a harder search from another seed moved that by a mean 0.04 eV (3%), and lowered no highest saddle by over 0.05 eV, but in two it found only a barrier 0.3 or 0.5 eV (5 or 48%) higher. Of eight with a partial or stray path, it lowered one by 1.05 eV (75% of those barriers' mean). Of 11 with no barrier, it gave a saddle in one. ", "Energies are electronic ones, extrapolated to no smearing, with no zero-point, thermal or entropy terms and no spin–orbit coupling. They hold for this slab and coverage, and the slab's size wasn't varied for this case.", "A surface that earlier steps prepared may not be in its lowest form. ", "The earlier steps leave the group in a pit, where its neighbours' new atoms can press on it, and its leaving relieves that strain. "], "doubts": ["The alloy is one random arrangement, with each layer half Ge and every dimer Si–Ge, whereas Ge gathers at a real face."], "reacting_bonds": {"mechanism_searched": "The reacting Ge atom gains F, and the Ge atom from which it parts gains H. The proton goes by way of H₂O, which takes it and gives up one of its own.", "site_and_mechanism": "by a relay", "bonds_to_form": ["Ge52–F85", "O87–H86", "Ge44–H88"], "bonds_to_break": ["F85–H86", "O87–H88", "Ge52–Ge44"]}, "outcome": "One saddle was found on the path.", "values": [{"quantity": "barrier", "definition": "The energy of the saddle less that of the adsorbed complex. The path itself starts 0.30 eV above the latter, and no barrier between those two was calculated.", "eV": {"r²SCAN+rVV10": 1.97, "HSE06-D3(BJ)": 2.28, "rev-vdW-DF2": 2.03, "RPBE": 2.38, "ωB97M-V": 2.46}, "agreement": "The slab's 4 methods with dispersion span 0.49 eV, or 25% of r²SCAN+rVV10's value.", "zero_point_term_to_add_eV": {"r²SCAN+rVV10": -0.12}}, {"quantity": "saddle's energy from the gas", "definition": "The energy of the saddle less that of the reactants apart. It's negative where the saddle lies below the gas's level.", "eV": {"r²SCAN+rVV10": 0.95, "HSE06-D3(BJ)": 1.39, "rev-vdW-DF2": 1.12, "RPBE": 2.07, "ωB97M-V": 1.52}, "agreement": "The slab's 4 methods with dispersion agree on the sign, and span 0.57 eV, or 60% of r²SCAN+rVV10's value. RPBE, without dispersion, has the same sign as r²SCAN+rVV10.", "zero_point_term_to_add_eV": {"r²SCAN+rVV10": 0.06}}, {"quantity": "reverse barrier", "definition": "The energy of the saddle less that of the path's end.", "eV": {"r²SCAN+rVV10": 0.85, "HSE06-D3(BJ)": 0.93, "rev-vdW-DF2": 0.73, "RPBE": 0.88, "ωB97M-V": 1.12}, "agreement": "The slab's 4 methods with dispersion span 0.39 eV, or 46% of r²SCAN+rVV10's value.", "zero_point_term_to_add_eV": {"r²SCAN+rVV10": -0.04}}, {"quantity": "adsorption energy", "definition": "The energy of the adsorbed complex less that of the reactants apart. It's negative where the gas binds, before it reacts. Only places near the reacting sites were searched.", "eV": {"r²SCAN+rVV10": -1.02, "HSE06-D3(BJ)": -0.89, "rev-vdW-DF2": -0.91, "RPBE": -0.31, "ωB97M-V": -0.93}, "agreement": "The slab's 4 methods with dispersion agree on the sign, and span 0.13 eV, or 13% of r²SCAN+rVV10's value. RPBE, without dispersion, has the same sign as r²SCAN+rVV10.", "zero_point_term_to_add_eV": {"r²SCAN+rVV10": 0.18}}, {"quantity": "reaction energy", "definition": "The energy of the products apart less that of the reactants apart. It's negative where the step releases energy. The surface after was relaxed from this path's end, and may not be in its lowest form.", "eV": {"r²SCAN+rVV10": 0.39, "HSE06-D3(BJ)": 0.53, "rev-vdW-DF2": 0.52, "RPBE": -0.06, "ωB97M-V": 0.42}, "agreement": "The slab's 4 methods with dispersion agree on the sign, and span 0.14 eV, or 36% of r²SCAN+rVV10's value. RPBE, without dispersion, has the opposite sign to r²SCAN+rVV10.", "zero_point_term_to_add_eV": {"r²SCAN+rVV10": 0.0}}, {"quantity": "reaction energy before anything leaves", "definition": "The energy of the path's end less that of the reactants apart.", "eV": {"r²SCAN+rVV10": 0.1, "HSE06-D3(BJ)": 0.46, "rev-vdW-DF2": 0.39, "RPBE": 1.19, "ωB97M-V": 0.4}, "agreement": "The slab's 4 methods with dispersion agree on the sign, and span 0.36 eV. RPBE, without dispersion, has the same sign as r²SCAN+rVV10.", "zero_point_term_to_add_eV": {"r²SCAN+rVV10": 0.1}}, {"quantity": "desorption energy of what leaves", "definition": "The energy of the products apart less that of the path's end. It includes the surface's relaxation afterwards, and no barrier to it was searched for.", "eV": {"r²SCAN+rVV10": 0.29, "HSE06-D3(BJ)": 0.06, "rev-vdW-DF2": 0.13, "RPBE": -1.25, "ωB97M-V": 0.02}, "agreement": "The slab's 4 methods with dispersion agree on the sign, and span 0.27 eV, or 93% of r²SCAN+rVV10's value. RPBE, without dispersion, has the opposite sign to r²SCAN+rVV10.", "zero_point_term_to_add_eV": {"r²SCAN+rVV10": -0.1}}], "rate_constants": {"about": "log₁₀ of rates in s⁻¹ over one saddle at one site, by harmonic transition-state theory. Each takes its method's energies, and r²SCAN+rVV10's quantum vibrations of the atoms that the zero-point terms cover, with those under 50 cm⁻¹ raised to that. The spread is that of the methods with dispersion. It isn't the whole error, since tunnelling, other paths, anharmonic motion and the other atoms' entropy are left out. None is given where a barrier is too low for the theory, or from a molecule that the method binds by under 3kT. They haven't been checked against measurements, and aren't rates of growth or etching.", "tables": [{"of": "From the adsorbed complex over the saddle. The molecule can desorb instead, so this doesn't rank gases by how readily they react.", "rates": [{"celsius": 25, "log10_per_second": {"r²SCAN+rVV10": -20.1, "HSE06-D3(BJ)": -25.3, "rev-vdW-DF2": -21.2, "RPBE": -27.0, "ωB97M-V": -28.3}, "spread_in_decades": 8.2}, {"celsius": 250, "log10_per_second": {"r²SCAN+rVV10": -6.7, "HSE06-D3(BJ)": -9.7, "rev-vdW-DF2": -7.3, "RPBE": null, "ωB97M-V": -11.4}, "spread_in_decades": 4.7}, {"celsius": 600, "log10_per_second": {"r²SCAN+rVV10": 0.4, "HSE06-D3(BJ)": -1.4, "rev-vdW-DF2": 0.0, "RPBE": null, "ωB97M-V": -2.4}, "spread_in_decades": 2.8}]}, {"of": "Backwards from the path's end over the saddle. The molecule can desorb instead, so this doesn't rank gases by how readily they react.", "rates": [{"celsius": 25, "log10_per_second": {"r²SCAN+rVV10": -1.7, "HSE06-D3(BJ)": null, "rev-vdW-DF2": null, "RPBE": null, "ωB97M-V": null}}, {"celsius": 250, "log10_per_second": {"r²SCAN+rVV10": 4.1, "HSE06-D3(BJ)": null, "rev-vdW-DF2": null, "RPBE": null, "ωB97M-V": null}}]}]}, "notes": ["A separate search over sites and conformers found no product of this equation alone that lies more than 0.05 eV below this path's."], "states": {"about": "All of these are r²SCAN+rVV10's, unless a key names another method. An atom's number is its place in the cell, and a bonded neighbour is any atom within about 1.3 times the sum of the covalent radii, which at a saddle can be a mere contact. Energies count from the surface before the step, with any arriving gas far away. An imaginary wavenumber is from DFT's curvature along a direction that the optimiser's model gave, so its size is a lower limit. Stiff vibrations are the harmonic ones above 1300 cm⁻¹, of the atoms around the reacting bonds alone. Bader's charges are left out where their basins were doubtful, and on a slab with covalent bonds between like atoms, where their signs can mislead. Löwdin's are on another scale, and are too positive by the electrons that their orbitals miss, as their mean shows. A slab's gap and edges are those of the whole thin slab at its k-points, surface states and underside included, so they aren't the material's own. Those points omit Γ, so they can overstate even the slab's gap, and serve only to compare states. Where a molecule has no bound empty level, its LUMO is a state of its box. The dipole is the whole cell's, and is positive where its positive end is on top.", "in_order": [{"state": "the surface before the step", "is": "a minimum", "lengths_Å": {"Ge52–Ge44": 2.44}, "stiff_vibrations_per_cm": [2186], "bonded_neighbours_Å": {"Ge44": "Si51 2.39, Ge52 2.44, Ge36 2.45, Ge39 2.45", "Ge52": "F81 1.73, F80 1.74, F83 1.75, Ge44 2.44"}, "loewdin_charges_e": {"Ge44": -0.06, "Ge52": 1.43, "mean of all atoms": 0.03}, "gap_eV": {"r²SCAN+rVV10": 1.81, "HSE06-D3(BJ)": 2.22}, "band_edges_from_the_vacuum_eV": {"r²SCAN+rVV10": {"highest_filled": -5.67, "lowest_empty": -3.86}, "HSE06-D3(BJ)": {"highest_filled": -5.91, "lowest_empty": -3.68}}, "dipole_e_Å": -0.39}, {"state": "the first arriving gas", "is": "a molecule of HF", "lengths_Å": {"F85–H86": 0.92}, "stiff_vibrations_per_cm": [4095], "bonded_neighbours_Å": {"F85": "H86 0.92", "H86": "F85 0.92"}, "loewdin_charges_e": {"F85": -0.46, "H86": 0.53, "mean of all atoms": 0.04}, "homo_lumo_gap_eV": {"r²SCAN+rVV10": 9.73, "HSE06-D3(BJ)": 10.74}}, {"state": "the second arriving gas", "is": "a molecule of H₂O", "lengths_Å": {"O87–H88": 0.96}, "stiff_vibrations_per_cm": [1643, 3811, 3912], "bonded_neighbours_Å": {"O87": "H88 0.96, H89 0.96", "H88": "O87 0.96"}, "loewdin_charges_e": {"O87": -0.73, "H88": 0.43, "mean of all atoms": 0.04}, "homo_lumo_gap_eV": {"r²SCAN+rVV10": 7.22, "HSE06-D3(BJ)": 7.97}}, {"state": "the adsorbed complex", "is": "a minimum off the path, the lowest that was found with the gas whole, which may lie at another site", "energy_eV": -1.02, "lengths_Å": {"O87–H86": 1.51, "F85–H86": 0.98, "O87–H88": 0.96, "H89–F80": 1.73, "F85–Si43": 3.15}, "stiff_vibrations_per_cm": [1644, 2200, 2974, 3580, 3857], "bonded_neighbours_Å": {"Si43": "Si51 2.33, Si35 2.35, Si34 2.38, Ge54 2.38", "F80": "Ge52 1.78", "F85": "H86 0.98", "H86": "F85 0.98", "O87": "H88 0.96, H89 0.97", "H88": "O87 0.96", "H89": "O87 0.97"}, "loewdin_charges_e": {"Si43": 0.07, "F80": -0.49, "F85": -0.5, "H86": 0.45, "O87": -0.66, "H88": 0.44, "H89": 0.42, "mean of all atoms": 0.03}, "gap_eV": {"r²SCAN+rVV10": 1.81, "HSE06-D3(BJ)": 2.21}, "dipole_e_Å": -0.06}, {"state": "the path's start", "is": "a minimum", "energy_eV": -0.71, "lengths_Å": {"Ge52–F85": 2.37, "O87–H86": 1.42, "Ge44–H88": 4.97, "F85–H86": 1.01, "O87–H88": 0.97, "Ge52–Ge44": 2.48}}, {"state": "the saddle", "is": "a saddle", "energy_eV": 0.95, "lengths_Å": {"Ge52–F85": 1.8, "O87–H86": 0.98, "Ge44–H88": 1.85, "F85–H86": 2.13, "O87–H88": 1.36, "Ge52–Ge44": 2.84}, "angles_deg": {"H86–F85–Ge52": 99, "Ge44–Ge52–F85": 101, "F85–H86–O87": 114, "H88–O87–H86": 100, "O87–H88–Ge44": 149, "Ge52–Ge44–H88": 46}, "imaginary_wavenumber_per_cm": 1032, "stiff_vibrations_per_cm": [1641, 2166, 3439, 3591], "bonded_neighbours_Å": {"Ge44": "H88 1.85, Si51 2.40, Ge39 2.46, Ge36 2.48, Ge52 2.84", "Ge52": "F80 1.74, F81 1.78, F83 1.79, F85 1.80, H84 1.90, Ge44 2.84", "F85": "Ge52 1.80", "H86": "O87 0.98", "O87": "H86 0.98, H89 0.98", "H88": "Ge44 1.85"}, "loewdin_charges_e": {"Ge44": -0.01, "Ge52": 1.59, "F85": -0.53, "H86": 0.42, "O87": -0.56, "H88": 0.18, "mean of all atoms": 0.03}, "gap_eV": {"r²SCAN+rVV10": 1.63, "HSE06-D3(BJ)": 2.06}, "dipole_e_Å": -0.29, "other_bonds_since_the_reactants": "Ge52–H84 formed"}, {"state": "the path's end", "is": "a minimum", "energy_eV": 0.1, "lengths_Å": {"Ge52–F85": 1.76, "O87–H86": 0.97, "Ge44–H88": 1.6, "F85–H86": 2.05, "O87–H88": 2.76, "Ge52–Ge44": 3.3}, "stiff_vibrations_per_cm": [1659, 1783, 2191, 3743, 3813], "bonded_neighbours_Å": {"Ge44": "H88 1.60, Si51 2.38, Ge39 2.44, Ge36 2.45", "Ge52": "F80 1.72, F81 1.73, F85 1.76, F83 1.77, H88 1.82, H84 1.85", "F85": "Ge52 1.76", "H86": "O87 0.97", "O87": "H89 0.96, H86 0.97", "H88": "Ge44 1.60, Ge52 1.82"}, "loewdin_charges_e": {"Ge44": 0.18, "Ge52": 1.76, "F85": -0.49, "H86": 0.41, "O87": -0.72, "H88": -0.1, "mean of all atoms": 0.03}, "gap_eV": {"r²SCAN+rVV10": 1.46, "HSE06-D3(BJ)": 1.92}, "dipole_e_Å": -0.41, "other_bonds_since_the_reactants": "Ge52–H84 and Ge52–H88 formed"}, {"state": "the surface after the step", "is": "a minimum", "lengths_Å": {"Ge44–H88": 1.53}, "stiff_vibrations_per_cm": [2067, 2163], "bonded_neighbours_Å": {"Ge44": "H88 1.53, Si51 2.37, Ge36 2.43, Ge39 2.45", "H88": "Ge44 1.53"}, "loewdin_charges_e": {"Ge44": 0.06, "H88": -0.03, "mean of all atoms": 0.03}, "gap_eV": {"r²SCAN+rVV10": 1.82, "HSE06-D3(BJ)": 2.23}, "band_edges_from_the_vacuum_eV": {"r²SCAN+rVV10": {"highest_filled": -5.09, "lowest_empty": -3.27}, "HSE06-D3(BJ)": {"highest_filled": -5.31, "lowest_empty": -3.08}}, "dipole_e_Å": 0.02}, {"state": "the first leaving gas", "is": "a molecule of GeF₄", "lengths_Å": {"Ge52–F85": 1.69}, "bonded_neighbours_Å": {"Ge52": "F83 1.69, F80 1.69, F81 1.69, F85 1.69", "F85": "Ge52 1.69"}, "loewdin_charges_e": {"Ge52": 2.04, "F85": -0.45, "mean of all atoms": 0.05}, "homo_lumo_gap_eV": {"r²SCAN+rVV10": 8.29, "HSE06-D3(BJ)": 9.84}}, {"state": "the second leaving gas", "is": "a molecule of H₂O", "lengths_Å": {"O87–H86": 0.96}, "stiff_vibrations_per_cm": [1642, 3811, 3912], "bonded_neighbours_Å": {"H86": "O87 0.96", "O87": "H89 0.96, H86 0.96"}, "loewdin_charges_e": {"H86": 0.43, "O87": -0.73, "mean of all atoms": 0.04}, "homo_lumo_gap_eV": {"r²SCAN+rVV10": 7.22, "HSE06-D3(BJ)": 7.97}}]}, "structures": {"about": "Positions in Å of the reacting groups and the atoms that hold them, with the vacuum along +z. The minima and saddles are r²SCAN+rVV10's. The slab is periodic in its plane, so two bonded atoms may be printed a cell apart.", "the path's start": "Ge36 5.58 2.85 12.51; Ge39 8.37 -0.03 12.68; Ge44 6.74 1.29 14.01; Si51 4.82 0.34 15.09; Ge52 7.27 2.24 16.23; F80 8.23 3.53 16.87; F81 7.25 1.11 17.58; F83 5.68 2.89 16.63; H84 8.76 3.28 14.53; F85 9.39 1.19 16.04; H86 9.42 0.47 16.75; O87 9.28 -0.49 17.79; H88 9.15 -1.38 17.44; H89 8.41 -0.19 18.09", "the saddle": "Ge36 5.63 2.86 12.54; Ge39 8.34 -0.07 12.61; Ge44 6.84 1.27 14.03; Si51 4.89 0.40 15.12; Ge52 8.01 2.80 16.11; F80 8.49 4.36 16.71; F81 7.54 2.01 17.63; F83 6.34 3.37 15.79; H84 8.61 3.40 14.41; F85 9.68 2.11 16.15; H86 9.18 0.06 16.43; O87 8.22 -0.12 16.42; H88 7.81 0.83 15.54; H89 7.89 0.36 17.22", "the path's end": "Ge36 5.60 2.85 12.49; Ge39 8.36 -0.11 12.59; Ge44 6.75 1.20 13.88; Si51 4.90 0.41 15.14; Ge52 8.14 2.99 16.27; F80 8.68 4.42 17.07; F81 7.19 2.15 17.45; F83 6.77 3.79 15.48; H84 8.93 3.41 14.65; F85 9.62 2.06 16.44; H86 8.96 0.14 16.70; O87 8.16 -0.41 16.60; H88 7.79 1.78 14.96; H89 7.51 0.08 17.13"}, "run_times": ["r²SCAN+rVV10 relaxation, with the learned potential PET-MAD choosing the steps, 17 runs (80 to 89 atoms): 53 to 235 s each on 16 vCPUs (AMD EPYC, Intel Xeon).", "r²SCAN+rVV10 single point, with a search for lower electronic states, 20 runs (80 to 89 atoms): 74 to 230 s each on 16 vCPUs (AMD EPYC, Intel Xeon).", "search for the lowest product with the learned potential PET-MAD and D3(BJ), 4 runs (82 to 89 atoms): 90 to 320 s each on 16 vCPUs (AMD EPYC, Intel Xeon).", "r²SCAN+rVV10 relaxation of a molecule in the DFT code, with the learned potential PET-MAD choosing the steps, 5 runs (2 to 5 atoms): 11 to 26 s each on 8 vCPUs (AMD EPYC, Intel Xeon).", "r²SCAN+rVV10 single point of a molecule in the DFT code, with a search for lower electronic states, 5 runs (2 to 5 atoms): 12 to 34 s each on 8 vCPUs (AMD EPYC, Intel Xeon).", "relaxations with the learned potential PET-MAD and D3(BJ) (84 atoms): 276 s on 8 vCPUs (AMD EPYC).", "search for the step's paths with the learned potential PET-MAD and D3(BJ) (89 atoms): 3,589 s on 16 vCPUs (AMD EPYC).", "starts for a second search with the learned potential PET-MAD and D3(BJ) (89 atoms): 354 s on 8 vCPUs (AMD EPYC).", "searches for saddles and their ends with a learned potential, and not DFT (89 atoms): 81 s on one shared H100.", "single points on a second search's paths with the learned potential PET-MAD and D3(BJ) (89 atoms): 164 s on 4 vCPUs (AMD EPYC).", "r²SCAN+rVV10 search for saddles and their ends in the DFT code, with the learned potential PET-MAD choosing the steps (89 atoms): 1,822 s on 16 vCPUs (AMD EPYC).", "first guesses at the step's saddles with the learned potential PET-MAD and D3(BJ) (86 atoms): 235 s on 16 vCPUs (AMD EPYC).", "relaxations with a learned potential, and not DFT (81 atoms): 19 s on one shared H100.", "checks of the proposed structures with the learned potential PET-MAD and D3(BJ) (86 atoms): 28 s on 8 vCPUs (AMD EPYC).", "rev-vdW-DF2 single point of a molecule in the DFT code, with a search for lower electronic states, 4 runs (2 to 5 atoms): 9 to 19 s each on 8 vCPUs (AMD EPYC, Intel Xeon).", "RPBE single point of a molecule in the DFT code, with a search for lower electronic states, 4 runs (2 to 5 atoms): 6 to 11 s each on 8 vCPUs (AMD EPYC, Intel Xeon).", "HSE06-D3(BJ) single point of a molecule in the DFT code, with a search for lower electronic states, 4 runs (2 to 5 atoms): 12 to 20 s each on 8 vCPUs (AMD EPYC).", "ωB97M-V single point of a molecule in the DFT code, with a search for lower electronic states, 4 runs (2 to 5 atoms): 30 to 61 s each on 8 vCPUs (AMD EPYC, Intel Xeon).", "rev-vdW-DF2 single point, with a search for lower electronic states (84 atoms): 73 s on 16 vCPUs (AMD EPYC).", "RPBE single point, with a search for lower electronic states (84 atoms): 134 s on 16 vCPUs (Intel Xeon).", "HSE06-D3(BJ) single point, with a search for lower electronic states (84 atoms): 18 s on one H200.", "ωB97M-V single point, with a search for lower electronic states (84 atoms): 54 s on one H200.", "rev-vdW-DF2 single points on 4 structures in the DFT code, with a search for lower electronic states (89 atoms): 346 s on 16 vCPUs (AMD EPYC).", "RPBE single points on 4 structures in the DFT code, with a search for lower electronic states (89 atoms): 227 s on 16 vCPUs (AMD EPYC).", "HSE06-D3(BJ) single points on 4 structures in the DFT code, with a search for lower electronic states (89 atoms): 89 s on one H200.", "ωB97M-V single points on 4 structures in the DFT code, with a search for lower electronic states (89 atoms): 220 s on one H200.", "r²SCAN+rVV10 force constants by finite differences in the DFT code, 5 runs (81 to 89 atoms): 500 to 1,682 s each on 16 vCPUs (AMD EPYC, Intel Xeon).", "r²SCAN+rVV10 force constants by finite differences in the DFT code, 4 runs (2 to 5 atoms): 25 to 125 s each on 8 vCPUs (AMD EPYC, Intel Xeon)."]}